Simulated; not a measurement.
{"step": "CCC(CH3)CO* + O* → CCC(CH2)CO* + OH*", "face": "Ru(10-15)", "about": "Part of a network of reactions for the thermal atomic layer deposition of Ru on itself. The slab was cut from the crystal at rev-vdW-DF2's lattice (a = 2.711, c = 4.276 Å), and is 7.2 Å thick, with its lowest 50% of atoms held. It has narrow (0001) terraces, between steps of both close-packed sorts. In rev-vdW-DF2's tests of this slab with Cl, CO and an adatom, a finer k-mesh than the energies' moved an energy of adsorption by up to 0.01 eV (0.6%), a wider cell (where the site was the same) by 0.01 eV (0.6%), and more held layers by 0.13 eV (7.0%), where the percentages are of those energies' mean size.", "method": "Plane-wave PAW DFT in our DFT code. rev-vdW-DF2 made the structures and vibrations, from starts that learned potentials proposed, and r²SCAN+rVV10, optB88-vdW and RPBE are single points on those structures. optB88-vdW is close kin to rev-vdW-DF2, so their agreement shows little, and RPBE has no dispersion, so it binds large fragments too weakly. A star marks what is adsorbed. Each fragment is alone in its cell on a clean face, where a film that grows is crowded and rough. Energies are electronic, with no zero-point energy unless they say so. The slab is Ru80, with its lowest 40 atoms held, in a cell of 1.35 nm² by 25 Å, with a dipole correction. Its k-mesh is 2×2 shifted for structures and 3×3 for energies, which are extrapolated from a Gaussian smearing of 0.2 eV. Each energy had a search for lower electronic states. rev-vdW-DF2's also tested for a magnet, and the other methods have spin only where it found one. Wavenumbers are with the slab held still, so by the reduced mass the stretch of a bond to one of its atoms is too low, by up to about half where that atom is much the lighter. Reactants and products are each at their lowest found, and apart, from runs that aren't among those timed here. Atoms count as bonded within 1.22 times the sum of their covalent radii plus 0.1 Å, and hollows of different stacking aren't told apart.", "search": "The learned potential PET-MAD began 18 scans and 40 guesses with the bonds half made, and refined the lowest, which it also tried at 24 other places. Another learned potential climbed from 32 copies of the lowest tops. DFT tried 2 of the lowest paths, and a lower one may exist. Moves between sites and conformers are taken to be faster than the step. One calculator jumped between all these structures, which is the likely cause of any warning on its trajectory's energy.", "known_errors": ["Against 15 barriers of small molecules on Ru, Rh, Ir and NiAl, derived from measurements (three are those of functionals that match molecular beams, one of them RPBE), the mean absolute error was 0.41 eV (46% of the mean size) in rev-vdW-DF2, 0.50 (55%) in r²SCAN+rVV10, 0.35 (39%) in optB88-vdW and 0.16 (18%) in RPBE. On average rev-vdW-DF2 put the 7 from the gas 0.56 eV (77%) too low, the 5 splittings on the surface 0.29 eV (31%) too low and the 3 recombinations 0.28 eV (22%) too high. In rev-vdW-DF2, 29 differences between them of over 0.2 eV (0.87 on average) were 58% off, and 86% had the right sign. So rev-vdW-DF2 missed our pass mark (0.2 eV and 25%, with differences under 50% off and 85% right in sign). RPBE met it. Trends between faces are barely tested. No measured case had a halogen, a precursor or a large ligand, or was on Mo or a silicide.", "A random 162 steps were searched again on PET-MAD alone, about three times as hard and from another seed. In rev-vdW-DF2 its top was over 0.1 eV lower (about 14% of a typical barrier) in 24, and that much higher in 11. Only 10 of the lower ones were converged saddles that lead to the products, and those were at most 0.5 eV lower.", "As a test of the program alone, VASP made r²SCAN+rVV10 single points on the same structures for 1099 steps of smaller fragments without spin. Its barriers differed from our DFT code's by a mean 0.004 eV (0.6% of their mean size), and by at most 0.03."], "outcome": "The top is a saddle that was converged on DFT's forces, with a negative curvature along its mode. DFT relaxations from its two sides gave the structures before and after it. Those could stop at 0.05 eV/Å, so either may be a shelf and no true minimum.", "top_above_the_reactants_eV": {"rev-vdW-DF2": 1.4, "r²SCAN+rVV10": 1.42, "optB88-vdW": 1.51, "RPBE": 1.71, "range": "0.31 eV, 21% of their mean size (0.11 eV without RPBE)"}, "reaction_energy_eV": {"rev-vdW-DF2": 0.37, "r²SCAN+rVV10": 0.34, "optB88-vdW": 0.41, "RPBE": 0.56, "range": "0.22 eV, 52% of their mean size (0.07 eV without RPBE)", "signs": "agree"}, "rates": {"about": "By transition-state theory, at kT/h over the highest in free energy of the top and the two sides, with no tunnelling, diffusion or count of equivalent paths. Where two fragments meet, a constant is per site, and is to be multiplied by both coverages. The adsorbate's atoms vibrate harmonically on a rigid slab, with imaginary modes and those under 50 cm⁻¹ raised to that, which understates the entropy of what is loosely bound.", "°C": [200, 300, 400], "forward": {"rev-vdW-DF2_zero_point_change_to_the_top_eV": -0.16, "rev-vdW-DF2_prefactor_over_the_top_at_300_°C_per_s": "8.5e+11", "log10_rate_constant_per_s": {"rev-vdW-DF2": [-1.2, 1.1, 2.7], "r²SCAN+rVV10": [-1.5, 0.8, 2.5], "optB88-vdW": [-2.5, 0.1, 1.8], "RPBE": [-4.5, -1.7, 0.4], "range": [3.3, 2.8, 2.3], "range_without_RPBE": [1.3, 1.0, 0.9]}}, "backward": {"rev-vdW-DF2_zero_point_change_to_the_top_eV": -0.14, "rev-vdW-DF2_prefactor_over_the_top_at_300_°C_per_s": "2.1e+12", "log10_rate_constant_per_s": {"rev-vdW-DF2": [2.8, 4.5, 5.6], "r²SCAN+rVV10": [2.2, 4.0, 5.3], "optB88-vdW": [2.0, 3.8, 5.1], "RPBE": [1.6, 3.5, 4.8], "range": [1.2, 1.0, 0.8], "range_without_RPBE": [0.8, 0.7, 0.5]}}}, "in_rev-vdW-DF2": {"apart": {"CCC(CH3)CO*": "C to 4 Ru; C to 2 Ru; C to 1 Ru; C to 3 Ru; O to 1 Ru", "O*": "O to 2 Ru", "CCC(CH2)CO*": "C to 4 Ru; C to 2 Ru (×2); C to 1 Ru (×2); O to 1 Ru", "OH*": "O to 2 Ru"}, "along_the_path": {"before": {"eV_against_the_top_on_the_structures_mesh": -0.92, "parting_C4–H6_Å": 1.12, "forming_H6–O10_Å": 2.4, "bonded": "C to 4 Ru; C to 2 Ru (×2); C to 1 Ru; O to 1 Ru; O to 2 Ru"}, "top": {"eV_against_the_top_on_the_structures_mesh": 0.0, "parting_C4–H6_Å": 1.45, "forming_H6–O10_Å": 1.32, "bonded": "C to 4 Ru; C to 2 Ru (×2); C to 1 Ru (×2); O to 1 Ru; O to 2 Ru"}, "after": {"eV_against_the_top_on_the_structures_mesh": -0.93, "parting_C4–H6_Å": 2.84, "forming_H6–O10_Å": 0.98, "bonded": "C to 4 Ru; C to 2 Ru (×2); C to 1 Ru (×2); O to 1 Ru; O to 2 Ru"}}, "at_the_top": {"bonds_to_the_slab_Å": {"C1–Ru(s)": [2.04, 2.09, 2.27, 2.34], "C2–Ru(s)": [2.09, 2.17], "C3–Ru(s)": [2.46], "C4–Ru(s)": [2.33], "C8–Ru(s)": [2.03, 2.41], "O9–Ru(s)": [2.08], "O10–Ru(s)": [1.98, 1.98]}, "own_bonds_Å": {"C1–C2": 1.42, "C2–C3": 1.45, "C3–C4": 1.47, "C3–C8": 1.49, "C8–O9": 1.29}, "bader_charge_e": -2.04, "bader_charges_e": {"C1": -0.52, "C2": -0.24, "C3": -0.07, "C4": -0.26, "C8": 0.52, "O9": -1.04, "O10": -0.92}, "work_function_eV": {"clean": 4.87, "with_it": 5.01}, "d_band_centre_of_the_bonded_atoms_when_clean_eV": -1.42, "largest_move_of_a_slab_atom_Å": 0.11, "wavenumbers_cm-1": "1573i 153 186 239 240 279 296 316 347 358 384 463 493 522 550 594 661 670 850 866 944 1076 1177 1197 1286 1294 1324 1397 2917 3049", "structure_Å": "C1 0.00 0.00 0.12; C2 -1.09 -0.83 0.49; C3 -0.82 -2.18 0.95; C4 -1.84 -3.05 1.56; H5 -1.42 -3.98 1.94; H6 -3.24 -3.28 1.29; H7 -2.34 -2.48 2.36; C8 0.63 -2.53 1.00; O9 1.04 -3.59 1.61; O10 -4.55 -3.43 1.42; Ru(s) -0.43 -1.62 -1.42; Ru(s) -0.69 1.14 -1.50; Ru(s) 1.88 -1.37 -0.10; Ru(s) 1.53 1.33 -0.11; Ru(s) -2.80 -0.49 -0.65; Ru(s) -2.48 -3.24 -0.67; Ru(s) 2.16 -4.05 -0.09; Ru(s) -4.78 -2.00 0.06; Ru(s) -4.45 -4.86 0.05"}}, "run_times": ["a search for a fragment's poses with the learned potential PET-MAD (89 atoms): 1,253 s on 16 vCPUs (Intel Xeon).", "a search for a step's saddles with the learned potential PET-MAD (90 atoms): 1,877 s on 16 vCPUs (Intel Xeon).", "rev-vdW-DF2 search for a saddle and its ends in our DFT code, with the learned potential PET-MAD choosing the steps (90 atoms): 1,061 s on 16 vCPUs (Intel Xeon).", "rev-vdW-DF2 relaxation of a slab in our DFT code (80 atoms): 45 s on 16 vCPUs (AMD EPYC).", "rev-vdW-DF2 single point on a slab in our DFT code, with a search for lower electronic states, 3 runs (80 to 90 atoms): 31 to 618 s each on 16 vCPUs (AMD EPYC, Intel Xeon).", "r²SCAN+rVV10 single point on a slab in our DFT code, with a search for lower electronic states, 2 runs (80 to 90 atoms): 170 to 755 s each on 16 vCPUs (AMD EPYC, Intel Xeon).", "optB88-vdW single point on a slab in our DFT code, with a search for lower electronic states, 2 runs (80 to 90 atoms): 45 to 109 s each on 16 vCPUs (AMD EPYC, Intel Xeon).", "RPBE single point on a slab in our DFT code, with a search for lower electronic states, 2 runs (80 to 90 atoms): 39 to 54 s each on 16 vCPUs (AMD EPYC).", "searches for saddles and their ends with a learned potential, and not DFT (90 atoms): 14 s on one shared H100.", "rev-vdW-DF2 force constants of an adsorbate by finite differences in our DFT code, 2 runs (90 atoms): 744 to 2,724 s each on 16 vCPUs (AMD EPYC, Intel Xeon)."]}